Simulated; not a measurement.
{"formula": "Mn2As", "space_group": "P4/nmm", "property": "surface energy and work function", "of": {"face": "(1 0 0)", "termination": "Mn2As, with Mn2As at 1.93 Å beneath it as cut"}, "method": {"name": "r²SCAN on a slab", "program": "dft", "known_error": "In our r²SCAN tests on four faces of Fe and Ni, work functions were 0.25 to 1.0 eV too low, and Fe's mean surface energy matched measurement; other magnets' are untested."}, "notes": ["The slab was started in the crystal's magnetic order, and no other was tried at the face.", "The surface stress is rough: in our test on one face of a metal, it went from 0.8 to 1.9 N/m with the mesh and the thickness.", "The moments are sizes, for each element's outermost atoms, however deep those lie. Each is within a sphere whose radius is about 0.4 of its atom's shortest bond, so a change in that bond at the face changes the value by that alone.", "The cut breaks 24.7 Mn–As (2.56 to 2.76 Å) and 16.4 Mn–Mn (2.74 to 2.83 Å) bonds per nm², for the two new faces together.", "The slab is bare and stoichiometric. A learned potential (PET-OMat) chose its cut and starting positions, from which r²SCAN relaxed it. A reconstruction may have been missed, and no other thickness was tried.", "The remaining notes are on the crystal's structure and ground state.", "r²SCAN can give a metal moments that are too large, or that the real one lacks, and can choose the wrong order.", "r²SCAN's large moments on Mn made several metals' volumes over 5% too large in our tests."], "caution": "The crystal's structure or ground state is in some doubt; see the notes after the results.", "values": {"surface_energy_J_per_m2": 1.06, "work_function_eV": 4.38, "tensile_surface_stress_averaged_over_directions_N_per_m": 1.3, "outer_atoms_move_out_from_slab_middle_A": {"Mn": {"least": -0.23, "greatest": 0.33}, "As": 0.08}, "moment_within_spheres_of_topmost_atoms_μB": {"Mn": 4.1}, "their_moment_within_spheres_in_the_crystal_μB": {"Mn": {"least": 3.36, "greatest": 3.99}}}, "structure": {"origin_choice": 2, "cell": {"a": 3.868, "c": 6.292}, "sites": [["Mn", "2a", 0.75, 0.25, 0], ["Mn", "2c", 0.25, 0.25, 0.328], ["As", "2c", 0.25, 0.25, 0.7322]], "relaxed_in": "r²SCAN", "starting_structure": "a measured one from the Crystallography Open Database", "slab": {"atoms": 36, "thickness_A": 11.6, "surface_cell": {"a": 3.87, "b": 12.58, "gamma": 90.0}}}, "ground_state": {"method": "r²SCAN", "program": "dft", "energy_above_hull_meV_per_atom": 0, "magnetic_order": "antiferromagnetic", "kind_of_order_is_decided_in_this_method": false}, "notes_on_the_results": {"notes": ["The remaining notes are on the crystal's structure and ground state.", "Its volume ends 6% larger than in the measured structure from which it began, which is beyond the usual error.", "The magnetic order is undecided, since the lowest states are too close to rank with confidence."]}, "run_times": {"this_property": ["The learned potential PET-OMat, first guess at the structure, which DFT may not use (12 atoms): 10 s on 4 vCPUs (AMD EPYC).", "The learned potential PET-OMat, screening and relaxations of candidate slabs, 3 runs (at most 96 atoms): from 37 s (1 face) to 3.6 min (12 faces) on 16 vCPUs, summing to 5.1 min.", "r²SCAN relaxation in a fixed cell, 4 runs (spin-polarised, cell with vacuum): from 12 s (12 atoms, 100 k-points, 4 steps) to 2.6 min (48 atoms, 30 k-points, 6 steps) on 16 vCPUs (AMD EPYC), summing to 5.1 min.", "r²SCAN single point, 7 runs (spin-polarised): from 22 s (12 atoms, 196 k-points, cell with vacuum) to 2.4 min (48 atoms, 56 k-points, cell with vacuum) on 16 vCPUs (AMD EPYC), summing to 7.9 min.", "Together these used 4.8 vCPU-hours.", "These runs were for 4 cuts of its faces together."]}}